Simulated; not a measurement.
{"property": "XPS core-level shifts at a defect", "host": "4H-SiC", "formula": "SiC", "space_group": "P6_3mc", "defect": "Al on a site of Si next to O on a site of C", "symbol": "Al_Si–O_C(+1)", "charge": 1, "series": ["Core-level shifts of Al in 4H-SiC", "Core-level shifts of O in 4H-SiC", "Core-level shifts of the host's atoms around a guest on a site of Si next to O on a site of C in 4H-SiC"], "method": "Every value is calculated by DFT, and not measured, in the plane-wave PAW program VASP 6.6.1. The cell has 160 sites, on a lattice from r²SCAN in our DFT code, with one mean-value k-point, a cutoff of 410 eV and the PAW files Al_GW, C, O and Si_GW. The start is the lowest state of this charge in an earlier search of many sites, shapes and spins, in r²SCAN and HSE06. Its relaxation is in the meta-GGA r²SCAN, as a closed shell. That state's bonds, charges and core levels are used to choose at most three atoms, within 5.5 Å of the defect. On that structure, r²SCAN, the screened hybrid HSE06 and the GGA PBEsol give each one's binding energy as the difference of two total energies (ΔSCF), without and with a whole core hole. Its electron leaves the cell, the valence electrons relax, and the atoms and the other core electrons are held. The hole has no spin, and there is no spin–orbit coupling. Such an energy holds a constant of the PAW file, so only its shift is given, from a reference in the same supercell. Our own code aligns each cell with the perfect one by its far atoms' core levels, and takes out the potential of a charged defect's images, as Kumagai and Oba's point charges (Phys. Rev. B 89, 195205) in the crystal's calculated static permittivity. Bader charges are from critic2, with the smooth valence density summed in the whole density's basins, so they can differ from all-electron ones. The warm-ups start from neutral atoms' density, which in a charged cell draws a harmless warning from VASP's mixer (BRMIX).", "definitions": "A positive shift is to a higher binding energy. It's that between two peaks of one sample, with one Fermi level, in the limit of few defects. A defect that moves the Fermi level also moves all the peaks together, which isn't counted. A charged defect's own potential is counted, with no screening by free carriers or by a nearby defect of the other sign. The initial-state part is from the Kohn–Sham core level in the ground state, and the screening part is the rest, which is negative where the electrons screen the hole better than at the reference. The final state is the one that an SCF with a closed shell reached, and there are no satellites, widths or intensities. Few atoms lie beside a dilute defect, so a shift doesn't show that its peak could be seen. A small v is a vacancy.", "lab_check": "This method missed its lab check, whose mark was a mean miss of 25%. On 36 shifts of a host's atom with one or two known bonds changed, r²SCAN's mean miss was 0.63 eV, or 56% of the measured shifts' mean size (59% in HSE06 and 52% in PBEsol). Of the 34 that were measured at 0.3 eV or more, it gave 33 the right sign and 1 almost no shift, but it gave the smaller shift of Si–H in silicon the wrong sign. All are lines of O, C, Si, Ge or As, so no metal's line was checked, and none was measured at a lone defect in a bulk crystal. They are of the same bond at a surface, at an interface or in a film, where its strain, screening and charge differ. Our shift was too large in 13 of the 14 where our defect was charged (mostly O–H), and too small in 15 of the 22 where it was neutral. On 6 shifts between two forms of a guest, mostly in heavily doped or implanted samples, r²SCAN's mean miss was 2.55 eV (89%), with every sign right. Most of that miss is from two shifts in SiO₂ between forms of opposite charge, which it made about 2.5 times too large.", "known_error": "In our tests in r²SCAN, a cell about twice as large moved 35 shifts at 16 charged defects by a mean 0.02 eV (1.5% of their mean size) and at most 0.08, and 12 shifts at 6 neutral ones by a mean 0.04 eV (6%) and at most 0.15, at a deep defect in silicon. A cutoff of 600 eV with harder PAW files for the light elements moved 20 shifts by a mean 0.01 eV (0.7%). Like atoms' core levels in the perfect cells differ by up to 0.04 eV, and mostly by under 0.01, so a shift of under 0.1 eV means little. Searching 61 defects again, with three times the random moves, found a lower state at 7 of their 183 stable charges (4%).", "notes": ["In our tests on a few gas molecules, the frozen core of this PAW file for Al put two Al 2p shifts a mean 0.15 eV (12%) off all-electron ΔSCF's in PySCF."], "lines": [{"line": "Al 2p", "atom": "Al1", "which": "the defect's own Al", "neighbours_in_r²SCAN": "3 C at 1.94 Å and 1 O at 2.07 Å", "Bader_charge_in_r²SCAN_e": 2.31, "against": "the line of Al_Si(-1) in the same crystal", "shift_eV": {"r²SCAN": 1.86, "HSE06": 1.88, "PBEsol": 1.76}, "agreement_between_methods": "The three methods agree on the sign. They span 0.12 eV, or 7% of their mean size.", "parts_in_r²SCAN_eV": {"initial_state": 1.75, "screening": 0.11}, "alignment_and_images_included_in_r²SCAN_eV": 0.67, "reference_sites_in_r²SCAN": [{"neighbours": "4 C at 1.97 to 1.98 Å", "Bader_charge_e": 2.29}]}, {"line": "O 1s", "atom": "O2", "which": "the defect's own O", "neighbours_in_r²SCAN": "3 Si at 1.95 to 1.97 Å and 1 Al at 2.07 Å", "Bader_charge_in_r²SCAN_e": -1.7, "against": "the line of O_C(+2) in the same crystal", "shift_eV": {"r²SCAN": -0.38, "HSE06": -0.39, "PBEsol": -0.38}, "agreement_between_methods": "The three methods agree on the sign. They span 0.01 eV, or 3% of their mean size.", "parts_in_r²SCAN_eV": {"initial_state": -0.6, "screening": 0.22}, "alignment_and_images_included_in_r²SCAN_eV": -0.35, "reference_sites_in_r²SCAN": [{"neighbours": "4 Si at 2.00 to 2.02 Å", "Bader_charge_e": -1.66}]}, {"line": "C 1s", "atom": "C3", "which": "the C whose bonds the defect changes most, or one of several such, which is on or near a site of its own, 1.9 Å from the nearest part of the defect", "neighbours_in_r²SCAN": "3 Si at 1.84 to 1.87 Å and 1 Al at 1.94 Å", "Bader_charge_in_r²SCAN_e": -2.79, "against": "the line of C on the same kind of site in the perfect crystal", "shift_eV": {"r²SCAN": -0.19, "HSE06": -0.19, "PBEsol": -0.16}, "shift_from_the_mean_line_of_all_its_sites_eV": {"r²SCAN": -0.21, "HSE06": -0.21, "PBEsol": -0.19}, "agreement_between_methods": "The three methods agree on the sign. They span 0.03 eV, or 17% of their mean size.", "parts_in_r²SCAN_eV": {"initial_state": -0.22, "screening": 0.03}, "alignment_and_images_included_in_r²SCAN_eV": 0.31, "reference_sites_in_r²SCAN": [{"is_this_atom's": true, "share": 0.5, "neighbours": "4 Si at 1.88 to 1.90 Å", "Bader_charge_e": -2.73, "shift_from_the_mean_eV": -0.03}, {"share": 0.5, "neighbours": "4 Si at 1.89 Å", "Bader_charge_e": -2.73, "shift_from_the_mean_eV": 0.03}]}], "structure_in_r²SCAN": {"shape": "One Al lies on a 4-fold site of Si, with 3 C at 1.94 Å and 1 O at 2.07 Å. One O lies on a 4-fold site of C, with 3 Si at 1.95 to 1.97 Å and 1 Al at 2.07 Å. Those two atoms are 2.07 Å apart. The site of Si that holds Al is of kind 1 of 2, which has 4 C at 1.88 to 1.89 Å in the perfect crystal. The site of C that holds O is of kind 1 of 2, which has 4 Si at 1.88 to 1.90 Å in the perfect crystal.", "largest_force_eV_per_Å": 0.01, "triplet_above_the_closed_shell_at_this_structure_and_k_point_eV": 2.86, "nearest_and_most_shifted_atoms": {"columns": "atom, x, y and z (Å from the defect's middle), Bader charge (e), and initial-state shift (eV; Al 2p, C 1s, O 1s and Si 2p) from its own site in the perfect crystal, or for one of the defect's own atoms from its reference", "rows": ["Al1 0.001 0.978 0.338 +2.31 +1.75", "O2 0.000 -0.978 -0.338 -1.70 -0.60", "C3 1.614 1.813 -0.333 -2.79 -0.22", "C4 -1.613 1.813 -0.334 -2.78 -0.20", "C5 0.000 0.882 2.281 -2.78 -0.17", "Si6 -1.618 -1.824 0.349 +2.76 +1.46", "Si7 1.619 -1.822 0.349 +2.76 +1.45", "Si8 0.000 -0.889 -2.304 +2.75 +1.43", "C9 1.527 -3.538 -0.304 -2.73 +0.61", "C10 -1.524 -3.542 -0.303 -2.73 +0.62", "Si11 -1.547 3.563 0.318 +2.74 +0.20", "C12 1.536 -1.769 -2.808 -2.73 +0.65", "Si13 1.552 3.563 0.318 +2.74 +0.18", "C14 -1.537 -1.770 -2.808 -2.73 +0.65", "Si15 0.000 2.668 2.850 +2.73 +0.19", "C16 -3.051 -0.869 -0.307 -2.72 +0.64", "C17 3.055 -0.869 -0.306 -2.72 +0.63", "C18 -0.001 0.892 -2.787 -2.72 +0.65"]}, "references": {"Al_Si(-1)": "One Al lies on a 4-fold site of Si, with 4 C at 1.97 to 1.98 Å. The site of Si that holds Al is of kind 2 of 2, which has 4 C at 1.89 to 1.90 Å in the perfect crystal.", "O_C(+2)": "One O lies on a 4-fold site of C, with 4 Si at 2.00 to 2.02 Å. The site of C that holds O is of kind 1 of 2, which has 4 Si at 1.88 to 1.90 Å in the perfect crystal."}, "primitive_cell_Å": ["3.0779 0.0000 0.0000", "-1.5390 2.6655 0.0000", "0.0000 0.0000 10.0772"], "supercell_matrix": [[0, 4, 0], [2, -1, -1], [-5, -2, 0]], "nearest_image_Å": 12.3}, "run_times": ["r²SCAN relaxation in VASP, with core levels and a triplet's single point, 3 runs (160 atoms): 237 to 789 s each on 16 vCPUs (AMD EPYC, Intel Xeon).", "r²SCAN relaxation of the perfect cell in VASP, with core levels and Bader charges (160 atoms): 369 s on 16 vCPUs (AMD EPYC).", "r²SCAN single point in VASP, and its Bader charges in critic2, 4 runs (160 atoms): 217 to 369 s each on 16 vCPUs (AMD EPYC, Intel Xeon).", "r²SCAN single points without a core hole and with each, in VASP, from a semilocal warm-up, 4 runs (160 atoms): 347 to 904 s each on 16 vCPUs (AMD EPYC, Intel Xeon).", "HSE06 single point without a core hole, in VASP, from a semilocal warm-up, 4 runs (160 atoms): 621 to 800 s each on 16 vCPUs (AMD EPYC).", "HSE06 single point with a core hole, in VASP, from a semilocal warm-up, 7 runs (160 atoms): 556 to 757 s each on 16 vCPUs (AMD EPYC).", "PBEsol single points without a core hole and with each, in VASP, from a semilocal warm-up, 4 runs (160 atoms): 113 to 313 s each on 16 vCPUs (AMD EPYC, Intel Xeon).", "PBEsol single point without a core hole, in VASP, from a semilocal warm-up (160 atoms): 72 s on 16 vCPUs (AMD EPYC)."]}